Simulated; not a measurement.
{"formula": "Ba5CaMg3", "space_group": "P6_3/mcm", "property": "orbital make-up of the electronic states", "method": {"name": "r²SCAN, with Löwdin's projections of the states", "program": "our DFT code", "known_error": "In our tests on 61 crystals, our DFT code and VASP agreed within 0.05 eV on a centre and 1 point on a share nine times in ten, but another choice of orbitals often changes a share by 10 to 60% of itself, and typically moves a centre by 0.1 eV, or by 0.3 for an early metal's d and 0.7 for a metal's p."}, "notes": ["Our DFT code projects the states on free atoms' orbitals, made orthogonal by Löwdin's method, and our own script averages over energy, so counts and shares are approximate."], "caution": "Some of these results are doubtful; see the notes after them.", "values": {"filled_shells": null, "shares_at_the_fermi_level_percent": null}, "structure": {"cell": {"a": 10.991, "c": 8.021}, "sites": [["Ba", "4d", "1/3", "2/3", 0], ["Ba", "6g", 0.3245, 0, 0.25], ["Ca", "2b", 0, 0, 0], ["Mg", "6g", 0.6664, 0, 0.25]], "relaxed_in": "r²SCAN", "starting_structure": "a calculated one from the Alexandria database"}, "ground_state": {"method": "r²SCAN", "program": "our DFT code", "energy_above_hull_meV_per_atom": 59, "magnetic_order": "ferromagnetic"}, "notes_on_the_results": {"notes": ["A run for this analysis departs from the ground state's: a moment differs by 1.86 μB. So one of the two isn't converged, or they are in different states. For that reason its figures, which follow, don't count as the crystal's values. Filled states per atom, of the shells that this analysis covers, with their centre, and in brackets their mean energies around the 10% and the 90% mark: Ba 5p, 6.0 electrons at −14.45 eV (−14.74 to −14.23). Energies are from the Fermi level, and states are counted down to −17 eV. A shell may have gaps between its marks, and a little weight in a distant band can pull either one far out.", "A run for this analysis departs from the ground state's: a moment differs by 1.86 μB. So one of the two isn't converged, or they are in different states. For that reason its figures, which follow, don't count as the crystal's values. States at the Fermi level, per eV and per atom of each element: Ba 5d 1.059 and Ca 3d 0.646. So the states there are 65% Ba 5d, 8% Ca 3d and 27% in other orbitals. The d shells of Ba and Ca are wide enough to take in part of their neighbours' states, so their shares can be too high. All the states, of both spins, per eV and atom: 0.903 at the Fermi level. Below it they average 1.041 over 0.3 eV and 0.810 over 1.5 eV, and above it 0.805 and 1.188. Within 1.5 eV of the Fermi level, and averaged over about 0.1 eV, that density is highest (1.71) at +1.05 eV. It is lowest (0.43) at −1.45 eV.", "The remaining notes are on the crystal's structure and ground state.", "DFT often gives a metal weak moments that the real one lacks, so this one's may not be real.", "A distortion to a lower symmetry strains the crystal by up to 1.3% and shifts atoms by up to 0.10 Å, which is averaged out in the structure that is given."]}, "run_times": {"this_property": ["Our DFT code, r²SCAN single point with density of states, 4 runs (36 atoms, 192-point k-mesh for the density of states, spin-polarised): from 33 min (60 k-points) to 67 min (105 k-points) on 32 vCPUs (Intel Xeon), summing to 3.4 h.", "Of these, the runs added for the analysis of the shells (methods run: r²SCAN) used 53 vCPU-hours.", "Of these, the runs added for the analysis of the Fermi level (methods run: r²SCAN) used 56 vCPU-hours.", "A calculation may also rest on runs that weren't added for it."]}}